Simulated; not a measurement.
{"formula": "Cu2HgSiTe2Se2", "space_group": "C2", "property": "surface energy and band edges", "of": {"face": "(1 0 0)", "termination": "half a plane of Cu, with Te at 1.25 Å beneath it as cut"}, "method": {"name": "r²SCAN+rVV10 on a slab, with HSE06 for the band edges that are marked so", "program": "dft", "known_error": "In our tests on ten faces, ionisation energies were on average 0.4 eV off in HSE06 and 0.8 in r²SCAN, and up to 1.1 and 1.7 too low (MgO), and seven faces' affinities 0.3 and 0.4 eV off on average, and up to 0.9 and 1.2; the surface energy is untested."}, "notes": ["The cut leaves half of one plane on each side, and a face that ends in a whole plane can have very different values.", "The cut breaks 5.7 Cu–Se (2.40 Å) and 5.7 Cu–Te (2.56 Å) bonds per nm², for the two new faces together.", "The slab is bare and stoichiometric. A learned potential (PET-OMat) chose its cut and starting positions, from which r²SCAN+rVV10 relaxed it, with its middle held. A reconstruction may have been missed.", "The values leave out spin–orbit coupling.", "The remaining notes are on the crystal's structure and ground state.", "r²SCAN+rVV10 puts Cu's and Ag's filled d levels too high, so such a compound's gap is typically 0.6 to 1.1 eV too narrow, and can close."], "caution": "Some of these results are doubtful; see the notes after them.", "values": {"surface_energy_J_per_m2": 0.42, "ionisation_energy_eV": 4.56, "electron_affinity_eV": 4.33, "ionisation_energy_hse06_eV": 4.93, "electron_affinity_hse06_eV": 4.09, "gap_at_face_eV": 0.23, "tensile_surface_stress_averaged_over_directions_N_per_m": 0.2, "outer_atoms_move_out_from_slab_middle_A": {"Cu": -1.23}}, "structure": {"cell": {"a": 12.661, "b": 5.932, "c": 5.909, "beta": 116.7}, "sites": [["Cu", "4c", 0.2499, 0, 0.2774], ["Hg", "2a", 0, 0.507, 0], ["Si", "2b", 0, 0.0332, 0.5], ["Te", "4c", 0.1391, 0.7859, 0.8607], ["Se", "4c", 0.1297, 0.2366, 0.4011]], "relaxed_in": "r²SCAN+rVV10", "starting_structure": "a calculated one from the Open Quantum Materials Database", "slab": {"atoms": 32, "thickness_A": 22.6, "surface_cell": {"a": 5.91, "b": 5.93, "gamma": 90.0}}}, "ground_state": {"method": "r²SCAN+rVV10", "program": "dft", "energy_above_hull_meV_per_atom": 31, "magnetic_order": "none"}, "notes_on_the_results": {"notes": ["Relaxing moves Cu atoms by up to 1.3 Å, so the values are of a face that has rearranged, and may no longer end as it was cut."]}, "run_times": {"this_property": ["The learned potential PET-OMat, first guess at the structure, which DFT may not use (8 atoms): 18 s on 4 vCPUs (Intel Xeon).", "The learned potential PET-OMat, screening and relaxations of candidate slabs, 3 runs (at most 128 atoms): from 46 s (1 face) to 5.6 min (15 faces) on 16 vCPUs, summing to 7.3 min.", "r²SCAN+rVV10 relaxation in a fixed cell (24 atoms, 16 k-points, cell with vacuum, 6 steps): 2.0 min on 4 vCPUs (Intel Xeon 6975P-C).", "r²SCAN+rVV10 relaxation in a fixed cell, 5 runs (cell with vacuum): from 45 s (32 atoms, 16 k-points, 5 steps) to 3.7 min (64 atoms, 12 k-points, 8 steps) on 16 vCPUs (AMD EPYC), summing to 11 min.", "r²SCAN+rVV10 single point, 4 runs: from 29 s (8 atoms, 175 k-points) to 1.7 min (24 atoms, 25 k-points, cell with vacuum) on 4 vCPUs, summing to 3.5 min.", "r²SCAN+rVV10 single point, 20 runs: from 16 s (16 atoms, 105 k-points) to 4.3 min (64 atoms, 40 k-points, cell with vacuum) on 16 vCPUs (AMD EPYC), summing to 29 min.", "r²SCAN+rVV10 single point, 4 runs: from 34 s (8 atoms, 150 k-points) to 4.1 min (8 atoms, 1,040 k-points) on 4 vCPUs (Intel Xeon), summing to 12 min.", "r²SCAN+rVV10 single point, 2 runs (48 atoms, 15 k-points, cell with vacuum): 78 to 79 s each on 16 vCPUs (AMD EPYC).", "r²SCAN+rVV10 single point with band energies, 4 runs (cell with vacuum): from 68 s (32 atoms, 25 k-points, bands at 28 k-points) to 4.0 min (64 atoms, 15 k-points, bands at 17 k-points) on 16 vCPUs (AMD EPYC), summing to 12 min.", "r²SCAN+rVV10 single point with band energies, 2 runs (8 atoms, bands at 1 k-point): 15 s (75 k-points) and 24 s (5×5×5 k-mesh) on 4 vCPUs (AMD EPYC).", "HSE06 single point with band energies, 2 runs (8 atoms, 75 k-points): 26 s (bands at 1 k-point) and 36 s (bands at 5 k-points) on 16 vCPUs.", "HSE06 single point (8 atoms, 75 k-points): 1.7 min on 16 vCPUs (Intel Xeon).", "HSE06 single point, 4 runs (cell with vacuum): from 67 s (24 atoms, 9 k-points) to 5.7 min (48 atoms, 6 k-points) on 16 vCPUs (AMD EPYC), summing to 17 min.", "r²SCAN+rVV10 relaxation in a fixed cell, 2 runs (48 atoms, cell with vacuum, 7 steps): 1.8 min (8 k-points) and 2.1 min (12 k-points) on 16 vCPUs (AMD EPYC).", "Together these used 24 vCPU-hours.", "These runs were for 6 cuts of its faces together."]}}